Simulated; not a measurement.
{"material": "MnAs on InP(001)", "family": "semiconductors under one contact", "design": {"semiconductor": "InP", "face": "(001)", "contact": "MnAs"}, "method": "Our DFT code. The contact is strained by up to 7% to fit the semiconductor's face, in up to eight orientations. For each, the learned potential PET-MAD searches where the two crystals end and how their outer atoms lie. Cells are ranked by its interface energy plus its energy for straining 1 nm of the contact. The lowest four, of those within 0.4 J/m² of the lowest, are relaxed in r²SCAN with PAW at 480 eV. Each alternates semiconductor and contact, with no vacuum and two interfaces, which are searched separately. Unless the face is polar, its barrier is the mean of the two. The electrostatic potential in the semiconductor's middle places the bulk's HSE06 band edges against r²SCAN's Fermi level, and the result is the mean over the cells. A cell's k-mesh is shifted to leave out the zone's centre and its other high-symmetry points, so that r²SCAN's narrow gap holds the Fermi level back less. VASP supplied the edges' small steps from the k-mesh to the true extrema, and the valence edge's rise by spin–orbit coupling.", "check_against_measurements": {"summary": "The calculated electron barriers were compared with 84 published values, for cleanly laid metals and a few silicides on 16 semiconductors, and their difference between two semiconductors under one contact was 0.42 eV off (root mean square), or 0.38 eV without two partly finished cases. Diamond, SiC, GaN and ZnO were then set aside, as their barriers had been 0.6 to 1.2 eV off in separate checks of changing the contact, and on the other eleven it was 0.30 eV off, against 0.58 eV for predicting none, with barriers that were 0.16 eV too low on average, and nearly 0.4 eV on ZnS, ZnTe and CdTe. The difference between two contacts on one III–V crystal was worse than predicting none, and so was that between two nitrides or other such compounds on Si or Ge. On Ge, counting a later comparison, six of the seven contacts that were calculated under 0.35 eV measure 0.49 to 0.60. The ordered alloys, InAs, GaSb, AlSb, AlP, BP, BAs, BeTe, CdSe, the polar faces of CdS, compound contacts on any of these but Si and Ge, hole barriers, interface energies and the effect of changing the face are unchecked.", "properties": {"electron barrier": {"bar": "missed, with an error in a change of 0.42 eV, against a bar of 0.40 and 1.50 for predicting no change, once two partly finished cases are counted", "least_change_taken_as_resolved": "0.45 eV"}}, "failed": {"a barrier's change between two contacts on one III–V crystal": "an error in a change of 0.22 eV, against a bar of 0.40 and 0.17 for predicting no change", "a barrier's change between two nitrides or other such compounds on Si or Ge": "an error in a change of 0.36 eV, against a bar of 0.40 and 0.26 for predicting no change"}}, "no_result": "2 of its 2 cells gave no result, as their electrons didn't reach self-consistency, their distances or energies were impossible, or their runs were lost.", "run_times": ["structure search with the learned potential PET-MAD, 3 runs (120 to 194 atoms): 718 to 1,752 s each on 16 vCPUs (AMD EPYC)."]}